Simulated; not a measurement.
{"material": "amorphous Si₂N₂O", "defect": "interstitial C", "method": "These results are calculated by density functional theory, in the hybrid HSE06 unless a key names another functional. The film is modelled by 6 periodic cells, with no surface, which were chosen from 32 for a low energy, a wide gap and few dangling bonds. First the learned potential PET-MAD-S 1.6 quenched 1 from the melt at about 60 K/ps, with springs to keep hot anions from pairing; learned NEP potentials quenched 5 from the melt at about 4 K/ps and a chosen density, with springs against gas molecules, and the learned PET-MAD-S 1.6 annealed those. r²SCAN then aged each by keeping whichever of over 100 local disturbances lowered it, and r²SCAN+rVV10 relaxed it to zero stress. Plain r²SCAN then relaxed its atoms once more. Each site is a random hollow of a cell. The film only relaxes about the defect, and isn't melted or annealed with it, so an impurity that was there during growth may be bonded otherwise. The search can move the defect by a bond or more, and to another place at each charge. Our plane-wave PAW DFT code relaxed each charge at fixed volume and spin, first in r²SCAN (500 eV) from distorted starts and from the neighbouring charges' structures, and then in HSE06 (450 eV) from the best of those, at the k-point (¼, ¼, ¼), with Γ too for the band edges. Spin–orbit coupling and zero-point motion are left out. Charged cells have Kumagai and Oba's correction, and vertical levels that of Gake et al., both in our own code, with the film's dielectric constants from perturbation theory in r²SCAN, at Γ in one to three of its cells.", "known_error": "In our tests, mostly on vacancies, H and main-group guests in oxides and nitrides, a site's thermodynamic level in HSE06 moved by 0.05 eV in VASP at the same structures (root mean square), by 0.2 in a cell four times as large, and by 0.2 with 60% more starts, which moved a mean of six sites by 0.1. Most hardly moved, and a few by 1 eV or more. Those starts moved HSE06's vertical levels by 0.4 eV, and formation energies in both HSE06 and r²SCAN by 0.2, apart from two sites in Si₃N₄. Where we compared them, HSE06's gaps of such cells lay from about 1.5 eV under measured ones (SiO₂ and AlN) to about 1 over (Nb₂O₅), so whether a level near an edge is in a real film's gap isn't settled.", "check_against_measurements": "We found no measured level of an identified defect in an amorphous nitride. In HSE06, eleven vertical levels in amorphous oxides were 0.9 eV from measured absorption, photoemission and detrapping energies (root mean square), which misses our bar of 0.6, though an absorption also has the attraction that these leave out. The error in a change was 1.2 eV, against 2.1 for predicting none. HSE06's thermodynamic levels in two silicate glasses failed against redox potentials in melts: under 80% of pairs were in order, and changes were worse than predicting none. A melt compensates each charge and these cells don't, and the errors follow the defect's charge, by about 1 eV for each unit.", "definitions": "A level is the Fermi level at which two relaxed charges are equal in energy, whatever barrier lies between them. A vertical level keeps the atoms of its first charge, and has no attraction between electron and hole. Each method's edges are its own highest filled and lowest empty levels of the same cell with nothing added. They can be tail states, and they and the film's own traps can lie on the miscoordinated atoms that a fast quench leaves. U is the level at which a charge gains an electron less that at which it loses one. It is given only at sites where every carrier is on or beside the defect, and the spin on the C changes in both steps with no bond between anions made or broken, so its mean needn't be the difference of the mean levels. A carrier counts as spread if under about half of it lies in a sphere of 15 atoms' volume. So small a cell can't hold a shallow, hydrogen-like state. A state with no unpaired electron is spin-restricted. Each method has its own state of each charge, which is the lowest that it found, except that one with a spread carrier has to be 0.7 eV lower to count, and one with a carrier trapped elsewhere 0.5 eV. Charges that weren't tried can be lower, as the film itself can trap further carriers. A bond is any contact within 0.45 Å of the covalent radii's sum that no third atom bridges at over 80°. Formation energies have the Fermi level at the method's own valence edge, and exchange atoms with graphite. They leave out what the glass itself gained, where undoing the defect shows a gain. If the C held all the change, its formal valence would be the charge.", "charges_tried": ["+2", "+1", "0", "−1", "−2"], "charges_left_out_as_too_large_for_the_cell": ["+4", "+3", "−3", "−4"], "sites": 6, "levels": [{"charges": "+2/+1", "above_valence_edge_in_hse06_ev": {"mean": 1.46, "standard_deviation": 0.44, "sites": 6}, "below_conduction_edge_in_hse06_ev": {"mean": 3.22, "standard_deviation": 0.35, "sites": 6}, "above_valence_edge_by_site_in_hse06_ev": [1.5, 1.76, 0.72, 2.03, 1.4, 1.37], "above_valence_edge_in_r2scan_ev": {"mean": 0.73, "standard_deviation": 0.4, "sites": 6}, "notes_on_hse06": ["At 1 of the 6 sites the spin changes on the atoms beside the C, and hardly on the C itself."]}, {"charges": "+1/0", "above_valence_edge_in_hse06_ev": {"mean": 0.92, "standard_deviation": 0.74, "sites": 6}, "below_conduction_edge_in_hse06_ev": {"mean": 3.77, "standard_deviation": 0.59, "sites": 6}, "above_valence_edge_by_site_in_hse06_ev": [1.14, 1.61, -0.46, 0.99, 1.46, 0.78], "above_valence_edge_in_r2scan_ev": {"mean": 0.38, "standard_deviation": 0.69, "sites": 6}, "notes_on_hse06": ["At 1 of the 6 sites the spin changes on the atoms beside the C, and hardly on the C itself.", "At 1 of the 6 sites it lies below the valence edge, so charge +1 is at best metastable."]}, {"charges": "0/−1", "above_valence_edge_in_hse06_ev": {"mean": 2.89, "standard_deviation": 0.48, "sites": 6}, "below_conduction_edge_in_hse06_ev": {"mean": 1.8, "standard_deviation": 0.48, "sites": 6}, "above_valence_edge_by_site_in_hse06_ev": [2.87, 2.44, 2.58, 3.7, 2.57, 3.15], "above_valence_edge_in_r2scan_ev": {"mean": 2.16, "standard_deviation": 0.48, "sites": 6}}, {"charges": "−1/−2", "above_valence_edge_in_hse06_ev": {"mean": 3.23, "standard_deviation": 0.9, "sites": 6}, "below_conduction_edge_in_hse06_ev": {"mean": 1.46, "standard_deviation": 0.73, "sites": 6}, "above_valence_edge_by_site_in_hse06_ev": [4.52, 3.35, 2.2, 2.33, 3.04, 3.93], "above_valence_edge_in_r2scan_ev": {"mean": 2.58, "standard_deviation": 0.89, "sites": 6}}, {"charges": "+2/0", "above_valence_edge_in_hse06_ev": {"mean": 1.19, "standard_deviation": 0.56, "sites": 6}, "below_conduction_edge_in_hse06_ev": {"mean": 3.49, "standard_deviation": 0.42, "sites": 6}, "above_valence_edge_by_site_in_hse06_ev": [1.32, 1.68, 0.13, 1.51, 1.43, 1.08], "above_valence_edge_in_r2scan_ev": {"mean": 0.55, "standard_deviation": 0.53, "sites": 6}}, {"charges": "0/−2", "above_valence_edge_in_hse06_ev": {"mean": 3.06, "standard_deviation": 0.49, "sites": 6}, "below_conduction_edge_in_hse06_ev": {"mean": 1.63, "standard_deviation": 0.31, "sites": 6}, "above_valence_edge_by_site_in_hse06_ev": [3.7, 2.9, 2.39, 3.02, 2.81, 3.54], "above_valence_edge_in_r2scan_ev": {"mean": 2.37, "standard_deviation": 0.48, "sites": 6}}], "vertical_levels": [{"from_charge": "+2", "to_charge": "+1", "above_valence_edge_in_hse06_ev": {"mean": 3.12, "standard_deviation": 0.53, "sites": 5}, "below_conduction_edge_in_hse06_ev": {"mean": 1.65, "standard_deviation": 0.46, "sites": 5}, "above_valence_edge_by_site_in_hse06_ev": [3.38, 2.9, null, 3.93, 2.76, 2.64], "notes_on_hse06": ["At 1 of the 6 sites there is no value, as a carrier lay away from the defect, the orbital nearest the gap wasn't the defect's, the changed state wasn't found on it, or a calculation failed. The mean leaves such sites out."]}, {"from_charge": "+1", "to_charge": "+2", "above_valence_edge_in_hse06_ev": {"mean": -0.21, "standard_deviation": 0.6, "sites": 4}, "below_conduction_edge_in_hse06_ev": {"mean": 4.9, "standard_deviation": 0.63, "sites": 4}, "above_valence_edge_by_site_in_hse06_ev": [null, 0.39, null, -0.79, 0.2, -0.67], "notes_on_hse06": ["At 2 of the 6 sites there is no value, as a carrier lay away from the defect, the orbital nearest the gap wasn't the defect's, the changed state wasn't found on it, or a calculation failed. The mean leaves such sites out.", "At 2 of the 6 sites it lies within the valence band."]}, {"from_charge": "+1", "to_charge": "0", "above_valence_edge_in_hse06_ev": {"mean": 2.78, "standard_deviation": 1.26, "sites": 6}, "below_conduction_edge_in_hse06_ev": {"mean": 1.91, "standard_deviation": 1.22, "sites": 6}, "above_valence_edge_by_site_in_hse06_ev": [2.16, 3.89, 0.84, 2.24, 4.18, 3.36]}, {"from_charge": "0", "to_charge": "+1", "above_valence_edge_in_hse06_ev": {"mean": -0.12, "standard_deviation": 0.26, "sites": 2}, "below_conduction_edge_in_hse06_ev": {"mean": 4.86, "standard_deviation": 0.21, "sites": 2}, "above_valence_edge_by_site_in_hse06_ev": [null, null, null, 0.07, -0.3, null], "notes_on_hse06": ["At 4 of the 6 sites there is no value, as a carrier lay away from the defect, the orbital nearest the gap wasn't the defect's, the changed state wasn't found on it, or a calculation failed. The mean leaves such sites out.", "At 1 of the 6 sites it lies within the valence band."]}, {"from_charge": "0", "to_charge": "−1", "above_valence_edge_in_hse06_ev": {"mean": 4.18, "standard_deviation": 0.42, "sites": 6}, "below_conduction_edge_in_hse06_ev": {"mean": 0.5, "standard_deviation": 0.5, "sites": 6}, "above_valence_edge_by_site_in_hse06_ev": [4.1, 3.47, 4.24, 4.77, 4.27, 4.25], "notes_on_hse06": ["At 1 of the 6 sites it lies within the conduction band."]}, {"from_charge": "−1", "to_charge": "0", "above_valence_edge_in_hse06_ev": {"mean": 1.49, "standard_deviation": 0.8, "sites": 6}, "below_conduction_edge_in_hse06_ev": {"mean": 3.19, "standard_deviation": 0.72, "sites": 6}, "above_valence_edge_by_site_in_hse06_ev": [1.7, 1.43, 0.68, 2.58, 0.51, 2.05]}, {"from_charge": "−1", "to_charge": "−2", "above_valence_edge_in_hse06_ev": {"mean": 4.99, "standard_deviation": 0.69, "sites": 6}, "below_conduction_edge_in_hse06_ev": {"mean": -0.31, "standard_deviation": 0.55, "sites": 6}, "above_valence_edge_by_site_in_hse06_ev": [5.49, 4.73, 4.18, 5.81, 4.28, 5.46], "notes_on_hse06": ["At 4 of the 6 sites it lies within the conduction band."]}, {"from_charge": "−2", "to_charge": "−1", "above_valence_edge_in_hse06_ev": {"mean": 1.99, "standard_deviation": 1.18, "sites": 5}, "below_conduction_edge_in_hse06_ev": {"mean": 2.67, "standard_deviation": 0.94, "sites": 5}, "above_valence_edge_by_site_in_hse06_ev": [3.53, 1.15, 0.75, null, 1.61, 2.92], "notes_on_hse06": ["At 1 of the 6 sites there is no value, as a carrier lay away from the defect, the orbital nearest the gap wasn't the defect's, the changed state wasn't found on it, or a calculation failed. The mean leaves such sites out."]}], "u_by_charge_in_hse06_ev": {"+1": {"mean": -0.58, "standard_deviation": 0.54, "sites": 5}, "0": {"mean": 2.01, "standard_deviation": 0.98, "sites": 5}, "−1": {"mean": 0.34, "standard_deviation": 1.07, "sites": 6}}, "states_in_hse06": [{"charge": "+2", "sites_by_where_its_carriers_lie": {"on or beside the defect": 6}, "sites_where_it_is_the_lowest_of_the_charges_tried_somewhere_in_the_gap": 6, "sites_by_unpaired_electrons": {"0": 6}, "bonds_of_the_added_C": {"N": {"mean_number": 1.5, "mean_length_angstrom": 1.29}, "Si": {"mean_number": 1.0, "mean_length_angstrom": 1.93}}, "formation_energy_in_r2scan_ev": {"mean": 2.29, "standard_deviation": 1.51, "sites": 6}}, {"charge": "+1", "sites_by_where_its_carriers_lie": {"on or beside the defect": 6}, "sites_where_it_is_the_lowest_of_the_charges_tried_somewhere_in_the_gap": 1, "sites_by_unpaired_electrons": {"1": 6}, "sites_by_element_with_most_spin": {"N": 3, "C": 3}, "spin_on_the_added_C_where_the_state_has_unpaired_electrons": {"mean": 0.37, "standard_deviation": 0.23, "sites": 6}, "bonds_of_the_added_C": {"N": {"mean_number": 1.3, "mean_length_angstrom": 1.3}, "Si": {"mean_number": 1.3, "mean_length_angstrom": 1.92}}, "formation_energy_in_r2scan_ev": {"mean": 3.03, "standard_deviation": 1.15, "sites": 6}}, {"charge": "0", "sites_by_where_its_carriers_lie": {"on or beside the defect": 6}, "sites_where_it_is_the_lowest_of_the_charges_tried_somewhere_in_the_gap": 6, "sites_by_unpaired_electrons": {"0": 6}, "bonds_of_the_added_C": {"Si": {"mean_number": 1.8, "mean_length_angstrom": 1.87}, "N": {"mean_number": 1.2, "mean_length_angstrom": 1.3}}, "formation_energy_in_r2scan_ev": {"mean": 3.4, "standard_deviation": 0.58, "sites": 6}}, {"charge": "−1", "sites_by_where_its_carriers_lie": {"on or beside the defect": 6}, "sites_where_it_is_the_lowest_of_the_charges_tried_somewhere_in_the_gap": 4, "sites_by_unpaired_electrons": {"1": 6}, "sites_by_element_with_most_spin": {"C": 6}, "spin_on_the_added_C_where_the_state_has_unpaired_electrons": {"mean": 0.54, "standard_deviation": 0.11, "sites": 6}, "bonds_of_the_added_C": {"Si": {"mean_number": 2.0, "mean_length_angstrom": 1.8}, "N": {"mean_number": 1.0, "mean_length_angstrom": 1.4}}, "formation_energy_in_r2scan_ev": {"mean": 5.57, "standard_deviation": 0.77, "sites": 6}}, {"charge": "−2", "sites_by_where_its_carriers_lie": {"on or beside the defect": 6}, "sites_where_it_is_the_lowest_of_the_charges_tried_somewhere_in_the_gap": 6, "sites_by_unpaired_electrons": {"0": 6}, "bonds_of_the_added_C": {"Si": {"mean_number": 2.7, "mean_length_angstrom": 1.81}, "N": {"mean_number": 1.0, "mean_length_angstrom": 1.51}}, "formation_energy_in_r2scan_ev": {"mean": 8.15, "standard_deviation": 1.22, "sites": 6}}], "film": {"cells": 6, "atoms_in_a_cell": {"N": 44, "O": 22, "Si": 44}, "atoms_of_all_its_cells_by_number_of_bonds_in_r2scan": {"N": {"2": 3, "3": 257, "4": 4}, "O": {"2": 128, "3": 4}, "Si": {"4": 259, "5": 5}}, "density_in_r2scan_rvv10_g_per_cm3": 2.84, "static_dielectric_constant_in_r2scan": 6.31, "electronic_dielectric_constant_in_r2scan": 3.33, "gap_in_hse06_ev": 4.68, "gap_in_r2scan_ev": 3.73, "cells_found_to_trap_one_hole_stably_with_nothing_added_in_hse06": "6 of 6", "level_of_that_hole_above_valence_edge_in_hse06_ev": {"mean": 0.44, "standard_deviation": 0.3, "sites": 6}, "cells_found_to_trap_one_electron_stably_with_nothing_added_in_hse06": "6 of 6", "level_of_that_electron_above_valence_edge_in_hse06_ev": {"mean": 3.75, "standard_deviation": 0.5, "sites": 6}}, "run_times": ["a batch of r²SCAN relaxations in our DFT code, 239 runs (110 to 111 atoms): 11 to 1,027 s each on 16 vCPUs (AMD EPYC, Intel Xeon).", "a batch of r²SCAN single points in our DFT code, 6 runs (110 atoms): 8 to 13 s each on 16 vCPUs (AMD EPYC).", "a batch of HSE06 relaxations in our DFT code, 42 runs (110 to 111 atoms): 52 to 430 s each on 16 vCPUs (AMD EPYC, Intel Xeon).", "a batch of HSE06 single points in our DFT code, 12 runs (110 to 111 atoms): 23 to 1,016 s each on 16 vCPUs (AMD EPYC)."]}